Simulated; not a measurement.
{"material": "A free film of monoclinic (P2₁/c) ZrO2 with (010) faces, 6 layers of cations thick, at +1.5% biaxial strain, bare", "series": ["A free film of monoclinic (P2₁/c) ZrO2 with (010) faces, 6 layers of cations thick, bare. What changes is the strain.", "A free film of ZrO2 with faces that come from the fluorite cube's {100}, 6 layers of cations thick, at +1.5% biaxial strain, bare. What changes is the phase and its face.", "A free film of a compound in the phase monoclinic (P2₁/c) with (010) faces, 6 layers of cations thick, at +1.5% biaxial strain, bare. What changes is the compound."], "method": "Plane-wave PAW DFT in VASP 6.6.1, with static nuclei and a 600 eV cutoff, on a neutral periodic film of Zr12O24 with 14 Å of vacuum and a dipole correction. It was cut from the crystal's r²SCAN+rVV10 structure (indexed on a cell of 5.130, 5.234 and 5.291 Å at 90.0°, 99.1° and 90.0°), with a face of 5.207 × 5.371 Å at 80.9°. Energies are on a 2×2 k-mesh that is shifted off Γ. Levels are on a 2×2 one with Γ, which can miss a band's edge, and so are HSE06's energies, as differences from r²SCAN+rVV10's. One-shot HSE06 is HSE06's energy and levels on r²SCAN+rVV10's orbitals, without self-consistency. There is no vibrational energy, substrate or electrode. The learned potential PET-MAD, with an electrostatic term of ours, relaxed 185 arrangements of a face on 1 cut between the layers of cations, with the inside held, and then 10 whole films. It also relaxed 15 starts made from the forms that like films take at another thickness or strain, in a smaller cell or in a like compound. With steps from PET-MAD, r²SCAN+rVV10 relaxed 1 structure. No larger cell was searched, and no other phase unless this film or a like one fell into it. Every atom was free, with no symmetry. The other functionals' values are single points on that structure and on its crystal's. By our own marks, a film keeps its phase if at most a twentieth of its middle layers' bonds break, as few are new, and as vectors they lie within 0.42 Å of the crystal's on average. A bond that moves by over 1.2 Å counts as broken.", "known_errors": ["r²SCAN+rVV10's bare surface energies, as means over Wulff shapes, against 17 measured on oxides, nearly all by calorimetry on powders: 28% off on average (our mark is 25%), and 7 are too large in size; the changes between them are 79% off (mark 50%), and 37 of 49 go the right way. This missed our marks. The measurements disagree too: monoclinic ZrO2 has 3.45 J/m² by its heat of solution (Radha et al., 2009), and 1.93 by that of adsorbing water (Drazin and Castro, 2015).", "r²SCAN+rVV10's shifts of the outer atoms, against 18 from diffraction on TiO2, Al2O3, MgO and ZnO: 64% off on average (our mark is 40%), and 12 are too large in size; 16 of 18 have the right sign. This missed our marks.", "The crystals' ionisation energies in HSE06, one-shot or self-consistent, against 9 from photoemission on oxides and GaN: 7% off on average (our mark is 10%), and 3 are too large in size; the changes between them are 71% off (mark 50%), and 24 of 27 go the right way. This missed our marks.", "A search with twice the effort, from another seed, found a lower form, by over 0.02 J/m², in 0 of 40 bare films that keep their phase. The largest gain was 0.00 J/m², or 0% of their mean surface energy.", "The records give the forms so found, but a film with no such start may have missed as much.", "In PBEsol, Quantum ESPRESSO's energies for each area differ from VASP's by 1.1% on average, in 82 of our bare films.", "On average over the 319 of our bare ZrO2 films that had both, one-shot HSE06 differs from self-consistent HSE06 by 0.2% in the energy for each area, +0.05 eV (+0.6%) in the ionisation energy and +0.12 eV (+2.4%) in the gap."], "thickness_at_the_crystal's_density_nm": 1.55, "r²SCAN+rVV10_phase": "Of the 42 bonds that its middle has as cut, it has broken 2, and it has made 0 new. As vectors they lie 0.31 Å from the crystal's. The coordination there is 6.5. So it keeps its phase.", "energies": {"about": "The film's energy over that of its crystal under the same strain, for the area of its two faces, so it's their mean.", "surface_energy_J_per_m2": {"r²SCAN+rVV10": 1.669, "r²SCAN": 1.462, "PBEsol": 1.411, "LDA": 1.675, "one-shot HSE06": 1.398, "HSE06": 1.398, "spread_as_percent_of_the_main_value": 17}, "the_compound's_usual_phase": "monoclinic (P2₁/c)", "the_film's_energy_over_that_phase's_crystal_meV_per_cation": {"r²SCAN+rVV10": 489.0, "r²SCAN": 423.7, "PBEsol": 417.9, "LDA": 505.7, "one-shot HSE06": 407.8, "HSE06": 407.8}, "its_own_crystal's_part_of_that_meV_per_cation": {"r²SCAN+rVV10": 9.7, "r²SCAN": 3.7, "PBEsol": 12.8, "LDA": 24.7, "one-shot HSE06": 6.3, "HSE06": 6.2}}, "r²SCAN+rVV10_stress": {"about": "The film's stress beyond its crystal's, as the mean of its two faces. It's positive where a face would shrink, and x is along the cell's first axis.", "surface_stress_N_per_m": {"xx": 2.3, "yy": 7.36, "xy": 0.37}, "the_crystal's_own_GPa": {"xx": 3.73, "yy": 2.51, "xy": -0.88}}, "levels_eV": {"the_top's_vacuum_over_the_bottom's": {"r²SCAN+rVV10": 0.0, "r²SCAN": 0.0, "PBEsol": 0.0, "LDA": 0.0, "HSE06": 0.0}, "about_the_edges": "Against the vacuum beside each face. The film's own edges are its last filled and first empty levels, wherever in the film they lie. The crystal's edges are those of the bulk, placed by the mean potential at the middle layers' cations, so they leave out surface states and confinement.", "the_film's_own_edges": {"r²SCAN+rVV10": {"top": {"ionisation_energy": 8.04, "electron_affinity": 4.09}, "bottom": {"ionisation_energy": 8.04, "electron_affinity": 4.09}, "gap": 3.95}, "one-shot HSE06": {"top": {"ionisation_energy": 8.79, "electron_affinity": 3.63}, "bottom": {"ionisation_energy": 8.79, "electron_affinity": 3.63}, "gap": 5.16}, "HSE06": {"top": {"ionisation_energy": 8.79, "electron_affinity": 3.73}, "bottom": {"ionisation_energy": 8.79, "electron_affinity": 3.73}, "gap": 5.06}}, "the_crystal's_edges": {"r²SCAN+rVV10": {"top": {"ionisation_energy": 8.04, "electron_affinity": 3.83}, "bottom": {"ionisation_energy": 8.05, "electron_affinity": 3.84}, "gap": 4.21}, "one-shot HSE06": {"top": {"ionisation_energy": 8.77, "electron_affinity": 3.39}, "bottom": {"ionisation_energy": 8.77, "electron_affinity": 3.39}, "gap": 5.38}, "HSE06": {"top": {"ionisation_energy": 8.78, "electron_affinity": 3.48}, "bottom": {"ionisation_energy": 8.78, "electron_affinity": 3.49}, "gap": 5.29}}}, "r²SCAN+rVV10_structure": {"about": "Coordinations are Hoppe's effective ones, with their weighted bond lengths. An anion's charge is Bader's, with its hydrogens'. A face's anions are those down to 1.2 Å under its outer layer of cations.", "space_group_within_0.05_A": "Pc", "its_cut_leaves_two_like_faces": true, "the_crystal": {"coordination": 6.7, "bond_A": 2.147, "bader_charge_e": 2.68, "anions": ["4 O on 3 cations at 2.10 Å, -1.31 e", "4 O on 4 cations at 2.22 Å, -1.37 e"]}, "layers_of_cations_from_the_top": {"coordination": [5.2, 6.4, 6.5, 6.5, 6.4, 5.2], "bond_A": [2.106, 2.157, 2.145, 2.145, 2.157, 2.106], "bader_charge_e": [2.63, 2.66, 2.67, 2.67, 2.66, 2.63]}, "spacings_between_them_A": [2.379, 2.641, 2.567, 2.641, 2.379], "their_changes_from_the_crystal's_percent": [-7.9, 2.3, -0.6, 2.3, -7.9], "each_face's_anions_and_any_foreign_ones_inside": {"top": ["2 O on 2 cations at 2.00 Å, -1.24 e", "2 O on 4 cations at 2.25 Å, -1.38 e"], "bottom": ["2 O on 2 cations at 2.00 Å, -1.24 e", "2 O on 4 cations at 2.25 Å, -1.38 e"]}, "cell_A": [[5.207, 0.0, 0.0], [0.853, 5.303, 0.0], [0.0, 0.0, 28.7]], "fractional_positions": {"O": "0.0020 0.9970 0.7555; 0.4997 0.5014 0.7554; 0.0023 0.5011 0.6927; 0.5009 0.9977 0.6920; 0.5136 0.4938 0.6655; 0.9973 0.0165 0.6647; 0.1006 0.6109 0.6046; 0.5365 0.0270 0.5978; 0.6136 0.5501 0.5788; 0.0611 0.1445 0.5780; 0.9393 0.8592 0.5145; 0.4481 0.0394 0.5037; 0.4480 0.5394 0.4963; 0.9393 0.3591 0.4855; 0.0611 0.6443 0.4220; 0.6136 0.0498 0.4212; 0.5366 0.5266 0.4022; 0.1007 0.1106 0.3954; 0.9974 0.5160 0.3353; 0.5137 0.9933 0.3345; 0.5010 0.4971 0.3080; 0.0024 0.0005 0.3073; 0.4995 0.0004 0.2446; 0.0018 0.4961 0.2445", "Zr": "0.7505 0.2477 0.7197; 0.2527 0.7513 0.7196; 0.7520 0.7390 0.6368; 0.2429 0.2588 0.6367; 0.2849 0.8048 0.5522; 0.7318 0.2348 0.5373; 0.7318 0.7346 0.4627; 0.2849 0.3046 0.4478; 0.2429 0.7584 0.3633; 0.7520 0.2386 0.3633; 0.2528 0.2506 0.2804; 0.7506 0.7470 0.2803"}}, "run_times": ["a crystal's r²SCAN+rVV10 relaxation in VASP, with steps from PET-MAD, 11 runs (12 to 24 atoms): 274 to 1,537 s each on 16 vCPUs (AMD EPYC, Intel Xeon).", "a search of the faces with the learned potential PET-MAD, 2 runs (36 atoms): 112 to 157 s each on 16 vCPUs (AMD EPYC).", "a film's r²SCAN+rVV10 relaxation in VASP, with steps from PET-MAD (36 atoms): 411 s on 16 vCPUs (AMD EPYC).", "relaxations with the learned potential PET-MAD, 2 runs (36 atoms): 30 to 36 s each on 8 vCPUs (AMD EPYC, Intel Xeon).", "a film's single points in VASP, in r²SCAN+rVV10, r²SCAN, PBEsol and the LDA, with Bader's charges by critic2 (36 atoms): 742 s on 16 vCPUs (AMD EPYC).", "a film's one-shot HSE06 single point in VASP, after one in r²SCAN+rVV10 (36 atoms): 441 s on 16 vCPUs (AMD EPYC).", "a film's HSE06 single point in VASP, after one in r²SCAN+rVV10 (36 atoms): 2,418 s on 32 vCPUs (AMD EPYC).", "a crystal's single points in VASP, in r²SCAN+rVV10, r²SCAN, PBEsol and the LDA, with Bader's charges by critic2, 2 runs (12 atoms): 173 to 220 s each on 8 vCPUs (AMD EPYC).", "a crystal's one-shot HSE06 single point in VASP, after one in r²SCAN+rVV10, 3 runs (12 atoms): 112 to 197 s each on 8 vCPUs (AMD EPYC).", "a crystal's HSE06 single point in VASP, after one in r²SCAN+rVV10, 2 runs (12 atoms): 675 to 1,066 s each on 16 vCPUs (AMD EPYC).", "a crystal's single points in VASP, in r²SCAN+rVV10, r²SCAN, PBEsol and the LDA, with Bader's charges by critic2 (12 atoms): 179 s on 16 vCPUs (AMD EPYC).", "a crystal's HSE06 single point in VASP, after one in r²SCAN+rVV10 (12 atoms): 1,148 s on 32 vCPUs (AMD EPYC).", "a crystal's r²SCAN+rVV10 relaxation in VASP, with steps from PET-MAD, 2 runs (12 atoms): 330 to 446 s each on 8 vCPUs (Intel Xeon)."]}